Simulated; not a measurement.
{"formula": "In3AlAs4", "space_group": "P-43m", "property": "a dopant's or impurity's charge states, levels and formation energy", "of": {"defect": "Ca on Al's site"}, "series": ["Guests on Al's site in In3AlAs4 (P-43m)", "Ca on Al's site in different crystals"], "results": {"r²SCAN+rVV10": {"method": {"name": "r²SCAN+rVV10 supercell at one k-point, searched from several starting structures in PBEsol, corrected for its size, and set against HSE06's band edges", "program": "VASP 6.6.1 for the supercells and the alignment of the band edges, and our DFT code for the host's permittivities, gap in HSE06 and competing phases, with our own scripts for the search, the relaxations and the size correction", "known_error": "As it's run here, 23 levels of single acceptors were 0.20 eV from measured ones on average, or 48% of their mean depth, and mostly too deep. It gave no value for 1 more, which may be the harder ones. The tests of the method as it's run here weren't blind: the calculation, and our rules for which values count, were refined after results on those cases had been seen, though nothing was fitted to them. With earlier builds and no larger supercell, a blind test missed our pass mark on 15 acceptors, whose depths were 0.20 eV from measured ones on average (75% of the mean depth), and mostly too large. Localised holes have come out as much as 0.8 eV too deep, which for Zn in Ga₂O₃ was 108% of the measured depth. Formation energies were checked only for 8 interstitial 3d metals in Si, and were 0.43 eV (16%) from measured ones on average, and mostly too low.", "formation_energies": "They are VASP's, all lowered by 0.03 eV, which is our DFT code's difference from it on single points at a charge of −1, each with its own elements. That is because VASP's PAW files here are lighter."}, "values": {"host_band_gap_in_HSE06_eV": 1.04, "stable_charges": [0, -1], "further_charges_may_be_stable": true, "transition_levels": [{"charges": "0/-1", "above_valence_band_eV": null, "below_conduction_band_eV": null}], "formation_energy_with_fermi_level_at_valence_band_top_eV": {"0": null, "-1": 2.06}, "formation_energy_with_fermi_level_in_mid_gap_eV": 1.54, "growth_for_these_energies": {"favours_the_defect": "most", "chemical_potentials_from_elements_at_0_K_eV": {"Ca": -2.58, "Al": -1.17}, "in_equilibrium_with": ["the phases into which the crystal would decompose, in its place", "solid InAs from the Materials Project", "solid AlAs from the Materials Project", "solid CaAs₃ from the Materials Project", "solid Ca₃In₂As₄ from the Materials Project"]}, "unpaired_electrons": {"0": 1, "-1": 0}}, "bader_charges": {"method": "Bader's partition of r²SCAN+rVV10's density in our DFT code, on VASP's structures and spins, in units of e. They are usually much smaller than formal charges.", "by_the_cell's_charge": {"−1": {"guest": 1.42, "atom_that_it_replaces": 2.08, "nearest_neighbours": [{"element": "As", "count": 4, "mean_charge": -1.07, "in_the_perfect_crystal": -1.15}]}}}, "second_code": {"method": "Our DFT code repeated the stable states in r²SCAN+rVV10 as single points on VASP's structures and spins, with its own PAW files and its own energies of the elements. It then searched each for a lower electronic state, with the spin free and the atoms held. The structures, the band edges, any change in a larger supercell and any hydrogen-like estimate are taken from the first calculation, so those aren't checked. For a localised carrier only the closed shell at its structure was repeated, since its energy is taken from that.", "formation_energy_from_the_elements_in_mid_gap": {"VASP_eV": 0.15, "dft_eV": 0.12, "difference_as_percent": -19.7}, "search_by_charge": {"−1": "It found no state more than 0.05 eV lower."}}}, "HSE06": {"method": {"name": "HSE06 supercell at one k-point, with the atoms relaxed from where r²SCAN+rVV10 left them after a search in PBEsol, and corrected for its size", "program": "Our DFT code, after the semilocal runs in VASP 6.6.1, with our own scripts for the search, the relaxations and the size correction", "known_error": "As it's run here, 22 levels of single acceptors were 0.12 eV from measured ones on average, or 29% of their mean depth. It gave no value for 2 more, which may be the harder ones. The tests of the method as it's run here weren't blind: the calculation, and our rules for which values count, were refined after results on those cases had been seen, though nothing was fitted to them. It usually binds a localised hole less deeply than the study in r²SCAN does."}, "values": {"host_band_gap_eV": 1.04, "stable_charges": [0, -1], "further_charges_may_be_stable": true, "transition_levels": [{"charges": "0/-1", "rests_on": "a hydrogen-like model with r²SCAN's band mass", "above_valence_band_eV": 0.04, "below_conduction_band_eV": 0.99, "kind": "shallow acceptor"}]}, "second_code": {"method": "For a random sample, VASP repeated this study in HSE06 with its own PAW files, from the same structures of r²SCAN's, which it relaxed. It shares the host's gap, the step from the supercell's k-point to the valence-band top, the permittivity and r²SCAN's changes in a larger supercell. It tried only the spins that r²SCAN had, and made no search for a lower state.", "formation_energy_from_the_elements_in_mid_gap": {"dft_eV": 0.39, "VASP_eV": 0.39, "difference_as_percent": 0.3}, "result": "Neither code has a settled deep level."}}, "DD-RSH-CAM": {"method": {"name": "DD-RSH-CAM supercell at one k-point, with the atoms relaxed from where r²SCAN+rVV10 left them after a search in PBEsol, and corrected for its size", "program": "Our DFT code, after the semilocal runs in VASP 6.6.1, with our own scripts for the search, the relaxations and the size correction", "known_error": "As it's run here, 20 levels of single acceptors were 0.53 eV from measured ones on average, or 122% of their mean depth, and mostly too deep. We count that as a miss. It gave no value for 4 more, which may be the harder ones. The tests of the method as it's run here weren't blind: the calculation, and our rules for which values count, were refined after results on those cases had been seen, though nothing was fitted to them. Localised holes have come out over 1 eV too deep, which for Li in MgO is over 150% of the measured depth."}, "values": {"host_band_gap_eV": 1.15, "stable_charges": [0, -1], "further_charges_may_be_stable": true, "transition_levels": [{"charges": "0/-1", "above_valence_band_eV": 0.04, "below_conduction_band_eV": 1.11, "doubt": "Its hole may be widely spread, which in so small a cell makes it too deep"}]}, "second_code": {"method": "For a random sample, VASP repeated this study in DD-RSH-CAM with its own PAW files, from the same structures of r²SCAN's, which it relaxed. It shares the host's gap, the step from the supercell's k-point to the valence-band top, the permittivity and r²SCAN's changes in a larger supercell. It tried only the spins that r²SCAN had, and made no search for a lower state.", "differences": "The charges that come out stable in the supercell, before any doubt of them, are 0, −1 in our DFT code, but −1 in VASP."}}}, "agreement": "The functionals r²SCAN+rVV10, HSE06 and DD-RSH-CAM agree that this defect can turn negative (an acceptor level), and that it is stable at a charge of 0 and −1. A level counts here however deep it is, and needn't dope the crystal. Further charges may be stable in each. The one level that can be compared is (0/−1): HSE06 and DD-RSH-CAM put it 4% and 3% of the way up their gaps, and differ by 1% of the gap. In HSE06 it is taken as shallow, with a hydrogen-like model's depth. Levels that aren't settled in r²SCAN+rVV10 are left out of this comparison, and may differ more. These results aren't independent: the hybrids start from r²SCAN+rVV10's structures and spins, or from each other's, and try no other charge, and r²SCAN+rVV10 takes HSE06's band edges.", "formation_energy_from_the_elements_in_mid_gap": {"about": "The guest comes from its element at 0 K, and any atom that it replaces returns to its own, so no compound limits their chemical potentials. The Fermi level is in the middle of HSE06's gap, and each method has its own lowest charge there. The elements have r²SCAN's structures and magnetic orders in each method, but for weak moments and moves worth under 0.05 eV, and any change that r²SCAN found in a larger supercell is added in each. Unless it's noted otherwise, the r²SCAN and rev-vdW-DF2 values are VASP's, shifted by our DFT code's difference from it on single points in r²SCAN. The HSE06 value comes from the same code and supercells as its levels, with no dispersion forces. The rev-vdW-DF2 value comes from single points in VASP on r²SCAN's structures and spins, at each charge within 0.5 eV of the lowest in r²SCAN. HSE06's and rev-vdW-DF2's formation energies haven't been checked against measurements.", "r²SCAN+rVV10": {"program": "VASP, shifted towards our DFT code", "charge": -1, "energy_eV": 0.12}, "HSE06": {"program": "our DFT code", "charge": -1, "energy_eV": 0.39, "by_charge_with_fermi_level_at_valence_band_top_eV": {"−1": 0.91}}, "rev-vdW-DF2": {"program": "VASP, shifted towards our DFT code", "charge": -1, "energy_eV": 0.39}, "agreement": {"on_the_sign": "they agree", "spread_eV": 0.27, "spread_as_percent_of_the_mean_size": 90}}, "explaining_quantities": {"about": "These are for the first supercell, and the charges that came out stable, except those whose energy is only an estimate. Each functional relaxes from the last one's structure, and stops once it's predicted to gain under 8 meV more (16 in r²SCAN, after its first step), so distances may be a few hundredths of an Å off its own minimum, or still the last one's. One k-point can split bonds that should be equal, by as much as 6% for a soft centre in a narrow gap, and so a splitting of that size doesn't show a real distortion. A guest's move off its site may be false too. Orbitals are Kohn–Sham ones at the supercell's one k-point, which misses the band edges, and count from that functional's own valence-band top with no correction for the cell's charge, so they aren't transition levels. The nearest atoms needn't all be bonded.", "host_band_edges_on_r²SCAN+rVV10's_structure_with_the_mean_potentials_aligned": {"r²SCAN+rVV10": {"valence_band_top_eV": 0.0, "conduction_band_bottom_eV": 0.74}, "HSE06": {"valence_band_top_eV": -0.17, "conduction_band_bottom_eV": 0.87}}, "host_static_permittivity_in_r²SCAN_principal_values": [13.6, 13.6, 13.6], "r²SCAN+rVV10": {"moments_and_shares": "within VASP's atomic spheres", "nearest_atoms_of_the_replaced_atom_Å": {"As": [2.48, 2.48, 2.48, 2.48]}, "by_charge": {"0": {"is_settled": false, "nearest_atoms_Å": {"As": [2.8, 2.8, 2.81, 2.85]}, "guest_off_its_site_Å": 0.45, "largest_move_of_a_host_atom_Å": 0.82, "percent_of_the_trapped_carrier_on_the_guest": 7}, "-1": {"nearest_atoms_Å": {"As": [2.78, 2.78, 2.79, 2.79]}, "guest_off_its_site_Å": 0.07, "largest_move_of_a_host_atom_Å": 0.35, "the_cell's_moment_μB": 0, "highest_filled_orbital": {"eV": -0.27, "percent_on_the_guest": 4}, "lowest_empty_orbital": {"eV": 2.05, "percent_on_the_guest": 0}}}}, "HSE06": {"moments_and_shares": "Hirshfeld's and Voronoi's, in our DFT code", "nearest_atoms_of_the_replaced_atom_Å": {"As": [2.48, 2.48, 2.48, 2.48]}, "by_charge": {"-1": {"no_atom_moved_in_this_functional": true, "nearest_atoms_Å": {"As": [2.78, 2.78, 2.79, 2.79]}, "guest_off_its_site_Å": 0.07, "largest_move_of_a_host_atom_Å": 0.35, "the_cell's_moment_μB": 0, "highest_filled_orbital": {"eV": -0.35, "percent_on_the_guest": 4}, "lowest_empty_orbital": {"eV": 2.41, "percent_on_the_guest": 0}}}}, "DD-RSH-CAM": {"moments_and_shares": "Hirshfeld's and Voronoi's, in our DFT code", "nearest_atoms_of_the_replaced_atom_Å": {"As": [2.48, 2.48, 2.48, 2.48]}, "by_charge": {"0": {"no_atom_moved_in_this_functional": true, "nearest_atoms_Å": {"As": [2.8, 2.8, 2.81, 2.85]}, "guest_off_its_site_Å": 0.45, "largest_move_of_a_host_atom_Å": 0.82, "the_cell's_moment_μB": 1, "moment_on_the_guest_μB": 0.07, "highest_filled_orbital": {"eV": -0.39, "percent_on_the_guest": 3}, "lowest_empty_orbital": {"eV": 0.3, "percent_on_the_guest": 8}}, "-1": {"no_atom_moved_in_this_functional": true, "nearest_atoms_Å": {"As": [2.78, 2.78, 2.79, 2.79]}, "guest_off_its_site_Å": 0.07, "largest_move_of_a_host_atom_Å": 0.35, "the_cell's_moment_μB": 0, "highest_filled_orbital": {"eV": -0.33, "percent_on_the_guest": 4}, "lowest_empty_orbital": {"eV": 2.46, "percent_on_the_guest": 1}}}}}, "structure": {"host": {"relaxed_in": "r²SCAN+rVV10", "relaxed_by": "our DFT code", "cell": {"a": 5.973}, "sites": [["In", "3c", 0, 0.5, 0.5], ["Al", "1a", 0, 0, 0], ["As", "4e", 0.2392, 0.2392, 0.2392]], "starting_structure": "an ordered model of a disordered alloy, made by putting other elements into a structure from the Materials Project or the Crystallography Open Database and relaxing it with the learned potential PET-OMat"}, "defect_in_r²SCAN+rVV10": {"supercell_vectors_Å": [[-5.973, -5.973, 5.973], [-5.973, 5.973, 5.973], [-5.973, 0.0, -11.945]], "the_16_nearest_atoms_from_the_guest_by_charge_Å": {"0, not settled": [["As", -1.74, 1.23, -1.81], ["As", -1.73, -1.83, 1.23], ["As", 1.25, -1.8, -1.76], ["As", 1.69, 1.62, 1.64], ["In", -0.3, 2.83, 2.83], ["In", 2.89, -0.38, 2.84], ["In", 2.9, 2.83, -0.35], ["In", -3.26, -0.36, 2.7], ["In", -3.25, 2.71, -0.35], ["In", -0.28, 2.72, -3.32], ["In", 2.76, -0.37, -3.28], ["In", -0.28, -3.34, 2.73], ["In", 2.77, -3.33, -0.34], ["In", -3.22, -0.28, -3.29], ["In", -3.23, -3.32, -0.26], ["As", -1.65, 1.08, 4.23]], "-1": [["As", 1.63, 1.55, 1.64], ["As", -1.63, 1.56, -1.63], ["As", 1.57, -1.7, -1.56], ["As", -1.57, -1.69, 1.57], ["In", 3.03, -0.13, -2.99], ["In", 3.04, 2.98, 0.04], ["In", -3.05, 2.97, -0.02], ["In", 0.03, 2.98, 3.05], ["In", -0.04, 2.99, -3.05], ["In", -3.03, -0.14, 3.0], ["In", -3.04, -0.06, -3.04], ["In", 3.04, -0.06, 3.05], ["In", 0.03, -3.14, -3.03], ["In", -0.03, -3.13, 3.05], ["In", 3.04, -3.15, -0.03], ["In", -3.05, -3.15, 0.04]]}}}, "notes": {"on all the methods": ["Charges from +3 to −1 were calculated, in a supercell of 48 atoms whose images lie 10.3 Å apart. There, at one mean-value k-point, away from Γ, VASP relaxed 29 defect structures with PBEsol, and then, with r²SCAN+rVV10, the best at each charge that the defect held. A relaxation stops, often at its first step in the second functional, once it is predicted to gain under 4 meV more in the first or 8 meV in the second (16 after its first step), and that gain is counted. One that runs out of steps may have up to 50 meV left. The size correction (after Kumagai and Oba) uses a static permittivity of 13.6. Of the structures in PBEsol, 8 began from random distortions, at charges of 0 and −1. Where PBEsol left other forms near the best there, the lowest few were relaxed in r²SCAN+rVV10 too. Last, three in PBEsol began from the best structure of a nearby charge. That stage found no clearly lower state that is counted.", "Only the nearest neighbours are listed, so longer bonds may be left out.", "Every value leaves out spin–orbit coupling, which in r²SCAN+rVV10 narrows the host's gap by 0.10 eV (14%).", "The host was relaxed with its symmetry kept. On a coarser k-mesh that both codes took, VASP's gap with the supercell's PAW files differs from our DFT code's in HSE06 by −0.013 eV (−1.3%), and in DD-RSH-CAM by −0.074 eV (−6.4%). The conduction-band bottom is set by our DFT code's gap, so depths below it from VASP's cells would change by as much against VASP's own.", "DD-RSH-CAM's share of exact exchange comes from the electronic permittivity in r²SCAN, and wasn't made self-consistent. Fitted to the screening in the random-phase approximation on r²SCAN's bands, its inverse range is 1.17 Å⁻¹.", "The search can still miss a lower structure. In 91 settled defects of a random sample, twelve further random starting structures at each charge that they held lowered the least energy at some Fermi level by over 0.1 eV in 11, in r²SCAN's first supercell. The median of those falls was 0.4 eV (17% of the gap), and the largest 1.9 eV. Counting unstable charges too, 27 of 424 states fell by over 0.1 eV. This record's values include no such further random structures.", "These energies are the first supercell's alone, at one k-point. ", "To scale any error here, 0.1 eV is 9.6% of this crystal's gap in HSE06. The tests and other runs of ours that the methods' notes cite mostly used earlier builds of the programs."], "on r²SCAN+rVV10": ["Aligned by the mean electrostatic potential, HSE06's valence-band top lies 0.17 eV below r²SCAN+rVV10's, and its conduction-band bottom 0.13 eV above r²SCAN+rVV10's, whose gap is 0.74 eV with the supercell's settings. Unless it is said below, a deep level stays put while those edges move, so its depth changes by that edge's shift.", "With r²SCAN+rVV10, VASP also ran the states that are stable or nearly so in a larger supercell, of 96 atoms whose images lie 14.6 Å apart, but at a charge of 0, a carrier that was held in the first cell didn't stay localised there by our test, which can be too strict. So they all keep the first cell's energies, of which that state's is less sure than usual. In the larger cell the trapped hole spread out. So it isn't settled that the hole traps itself, and its trapped structure may come from the first cell's small size.", "It isn't known whether the defect can turn positive.", "At a charge of −1, it has 4 As at 2.78 Å, where Al had 4 As at 2.47 Å. At a charge of 0 the defect has the localised hole. 44% of its orbital is on one As, with 7% on one Ca nearby. The As's 3 bonds to In, of 2.57 Å, lengthen by 0.05 Å, and its bond to Ca, of 2.78 Å, lengthens by 0.07 Å. The As moves 0.37 Å relative to those neighbours.", "These energies put the crystal 8 meV per atom above its competing phases of other formulas, which is within the functional's error, so it is taken as level with them, which narrows the chemical potentials' range or fixes them.", "These further numbers aren't settled. The distortion that traps the hole costs 0.22 eV, so that its light would peak at 0.70 eV.", "At a charge of 0 the hole was trapped only in the first supercell, so it may be shallow, and that charge's energy and levels aren't settled.", "These numbers aren't settled, and are only for information. With the Fermi level at the valence-band top, the formation energy came out at 1.94 eV at a charge of 0. A localised carrier's energy is from an orbital of the distorted cell without it, and moves with its band edge from r²SCAN to HSE06. Counted from the valence-band top, the runs put the level (0/−1) at 0.12 eV.", "The supercell's shape and volume were held, and the strain around this Ca reaches its images, so the formation energies may be too high or too low.", "The chemical potentials rest on energies at 0 K in r²SCAN+rVV10, by our DFT code, of the elements, the host and any competing phases, each relaxed within its symmetry and searched for lower magnetic states in small cells. Those phases were picked from lists of known and predicted crystals by earlier calculations and learned potentials' estimates, so one may have been missed. Unmeasured cells that seem to be only the host with a little of the guest weren't counted."], "on HSE06": ["Our DFT code then relaxed the perfect cell and six of the defect's structures in HSE06, on the same lattice but without dispersion forces. The perfect cell's atoms hardly moved. The valence-band top and the gap of 1.04 eV are HSE06's by our DFT code for the crystal's own cell, whose atoms were relaxed likewise, but on a k-mesh and with its symmetry kept. That hardly changed the gap.", "At each structure's end our DFT code searched for a lower electronic state, with the net spin free. The atoms were held in that search, so it can miss a state that is lower only once they have moved. For the states that count it found none more than 0.03 eV lower.", "With r²SCAN+rVV10, VASP also ran the states that are stable or nearly so in a larger supercell, of 96 atoms whose images lie 14.6 Å apart, but at a charge of 0, a carrier that was held in the first cell didn't stay localised there by our test, which can be too strict. So they all keep the first cell's energies, of which that state's is less sure than usual.", "As the Fermi level rises through the gap, the defect's charge goes from 0 to −1. (0/−1) is shallow: no deeper state of its hole was found, and a hydrogen-like model with a calculated band mass of 0.59 free-electron masses binds it by roughly 0.043 eV. No positive state was found to be stable in the gap (but no starting structure put a second hole into the first one's distortion).", "Counting from the valence-band top, the study from r²SCAN+rVV10's energies, in the same gap, has (0/−1) at 0.12 eV. That study's energy at a charge of 0 isn't plain r²SCAN's, whose self-interaction tends to spread a carrier. The trapped hole's energy is taken from its orbital, as calculated in the same structure without that carrier. Not all of that study's levels are settled.", "At a charge of −1, it has 4 As at 2.78 Å, where Al had 4 As at 2.47 Å.", "The defect's own relaxation in HSE06 gained 0.01 eV at 0 and 0.00 eV at −1.", "These further numbers aren't settled. States at a charge of +3, +2 and +1 aren't counted, since a carrier is held only weakly or loosely, and a distortion that wasn't calculated might trap it. If they are counted, then by HSE06's own states, at +3, +2, +1, 0 and −1, the uncounted state at a charge of +1 misses being stable by 0.34 eV, the uncounted state at a charge of +3 misses being stable by 1.98 eV and the uncounted state at a charge of +2 misses being stable by 1.03 eV. The energy of so spread a hole depends on the cell. At its one k-point, the perfect crystal's highest filled level lies 0.51 eV below the valence-band top, and the hole gains up to 0.10 eV by exchange with itself.", "A shallow level's depth isn't the hybrid's own, since the model takes the mass and permittivity that the study in r²SCAN used."], "on DD-RSH-CAM": ["Our DFT code then relaxed the perfect cell and six of the defect's structures in DD-RSH-CAM, on the same lattice but without dispersion forces. The perfect cell's atoms hardly moved. The valence-band top and the gap of 1.15 eV are DD-RSH-CAM's by our DFT code for the crystal's own cell, whose atoms were relaxed likewise, but on a k-mesh and with its symmetry kept. That hardly changed the gap. DD-RSH-CAM's share of exact exchange falls from 100% at short range to 9% at long range, which is the inverse of the crystal's electronic permittivity, and is half way between at 0.4 Å.", "A carrier is widely spread in the hybrid. In so small a cell such a hole's exchange with itself and the size correction tend to make its level too deep, and it may really be shallow.", "At each structure's end our DFT code searched for a lower electronic state, with the net spin free. The atoms were held in that search, so it can miss a state that is lower only once they have moved. For the states that count it found none more than 0.03 eV lower.", "With r²SCAN+rVV10, VASP also ran the states that are stable or nearly so in a larger supercell, of 96 atoms whose images lie 14.6 Å apart, but at a charge of 0, a carrier that was held in the first cell didn't stay localised there by our test, which can be too strict. So they all keep the first cell's energies, of which that state's is less sure than usual.", "As the Fermi level rises through the gap, the defect's charge goes from 0 to −1. (0/−1) lies 0.04 eV above the valence-band top and 1.11 eV below the conduction-band bottom. No positive state was found to be stable in the gap (but no starting structure put a second hole into the first one's distortion).", "Counting from the valence-band top, the study from r²SCAN+rVV10's energies, in HSE06's gap of 1.0 eV, has (0/−1) at 0.12 eV. That puts (0/−1) 0.92 eV below HSE06's conduction-band bottom. That study's energy at a charge of 0 isn't plain r²SCAN's, whose self-interaction tends to spread a carrier. The trapped hole's energy is taken from its orbital, as calculated in the same structure without that carrier. Not all of that study's levels are settled.", "At a charge of −1, it has 4 As at 2.78 Å, where Al had 4 As at 2.47 Å. At a charge of 0, with one unpaired electron and 44% of the atoms' spin on one As, it has 4 As at 2.80 to 2.85 Å, where Al had 4 As at 2.47 Å, and lies 0.4 Å off the site, and one As atom has moved 0.8 Å away from the defect's site.", "The defect's own relaxation in DD-RSH-CAM gained 0.00 eV at 0 and 0.00 eV at −1. At a charge of 0 a carrier has a wide orbital, which in so small a cell gains up to 0.16 eV too much by exchange with itself, so it may be bound that much less.", "These further numbers aren't settled. States at a charge of +3, +2 and +1 aren't counted, since a carrier is held only weakly or loosely, and a distortion that wasn't calculated might trap it. If they are counted, then by DD-RSH-CAM's own states, at +3, +2, +1, 0 and −1, the uncounted state at a charge of +1 misses being stable by 0.26 eV, the uncounted state at a charge of +3 misses being stable by 1.79 eV and the uncounted state at a charge of +2 misses being stable by 0.88 eV. The energy of so spread a hole depends on the cell. At its one k-point, the perfect crystal's highest filled level lies 0.50 eV below the valence-band top, and the hole gains up to 0.16 eV by exchange with itself.", "The search can miss holes that are trapped on separate anions, and the hybrid was given a further start for them only where its notes say so, on one choice of atoms. So a state with several holes may lie lower than any here, by some tenths of an eV or more, which would move or add levels on the valence band's side."]}, "run_times": ["HSE06 single point, with a search for lower states, in our DFT code (48 atoms): 138 s on 8 vCPUs (AMD EPYC).", "HSE06 relaxation, with a search for lower states, in our DFT code, 7 runs (48 atoms): 60 to 1,060 s each on 8 vCPUs (AMD EPYC, Intel Xeon).", "HSE06 band edges of the host in our DFT code (8 atoms): 7 s on 16 vCPUs (AMD EPYC).", "HSE06 relaxation of the host's own cell in our DFT code (8 atoms): 22 s on 8 vCPUs (Intel Xeon).", "HSE06 band edges of the host in our DFT code (8 atoms): 18 s on 8 vCPUs (AMD EPYC).", "DD-RSH-CAM single point, with a search for lower states, in our DFT code (48 atoms): 179 s on 8 vCPUs (AMD EPYC).", "DD-RSH-CAM relaxation, with a search for lower states, in our DFT code, 7 runs (48 atoms): 82 to 1,673 s each on 8 vCPUs (AMD EPYC, Intel Xeon).", "DD-RSH-CAM band edges of the host in our DFT code (8 atoms): 8 s on 16 vCPUs (AMD EPYC).", "DD-RSH-CAM relaxation of the host's own cell in our DFT code (8 atoms): 57 s on 8 vCPUs (Intel Xeon).", "DD-RSH-CAM band edges of the host in our DFT code (8 atoms): 63 s on 8 vCPUs (Intel Xeon).", "HSE06 single point of a reference in our DFT code, 2 runs (1 atoms): 11 to 12 s each on 8 vCPUs (AMD EPYC).", "r²SCAN+rVV10 single point, with a search for lower states, in our DFT code, 3 runs (48 atoms): 31 to 114 s each on 8 vCPUs (AMD EPYC, Intel Xeon).", "r²SCAN+rVV10 single point of a reference in our DFT code, 2 runs (1 atoms): 3 to 4 s each on 8 vCPUs (AMD EPYC)."]}